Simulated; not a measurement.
{"formula": "Dy(IO3)3·2H2O", "space_group": "P-1", "property": "electric field gradients and quadrupole couplings", "method": {"name": "r²SCAN+rVV10", "program": "our DFT code", "known_error": "In our tests on 74 crystals, 83 quadrupole couplings of various elements lay typically 10% from the measured ones, and within 25% four times in five, though small ones can be far off."}, "notes": ["The gradients are for atoms at rest. Vzz is the tensor's principal value of largest size. A coupling is the size of eQVzz/h, for the isotope's tabulated quadrupole moment Q (Stone, IAEA, INDC(NDS)-0833, 2021). A site's number counts its element's sites in the structure's order.", "Spin–orbit coupling is left out, which can move the gradients at and beside I. In our tests it moved some heavy elements' by next to nothing, and Bi's in Bi₂Se₃ by over half.", "Our tests had no ²H. Where water or a CH₃, NH₃ or NH₄ group turns, a measured coupling is an average, and can be far smaller.", "Any hyperfine field from the 4f moments of Dy is left out.", "The remaining notes are on the crystal's structure and ground state.", "Dy is calculated as trivalent, with its 4f electrons held in the core, so their moment and levels are left out. Its PAW file is pslibrary's, regenerated with an added f projector that was set by agreement with VASP.", "The gap in r²SCAN+rVV10 is usually too narrow, but the 4f levels that are left out, above all Pr's and Tb's, can really lie inside a wide gap, and make the real one narrower still.", "The ground state's values with spin–orbit coupling are our DFT code's without it, plus the changes that VASP finds in r²SCAN, since our DFT code can't add it with our PAW files that hold 4f electrons in the core."], "caution": "Some of these results are doubtful; see the notes after them.", "values": {"sites": {"Dy": {"Vzz_1e21_V_per_m2": null}, "H1": {"Vzz_1e21_V_per_m2": 3.58, "asymmetry": 0.12, "isotope": "2H", "quadrupole_coupling_size_MHz": 0.247, "highest_NQR_line_MHz": 0.193}, "H2": {"Vzz_1e21_V_per_m2": 4.0, "asymmetry": 0.11, "isotope": "2H", "quadrupole_coupling_size_MHz": 0.277, "highest_NQR_line_MHz": 0.215}, "H3": {"Vzz_1e21_V_per_m2": 3.45, "asymmetry": 0.12, "isotope": "2H", "quadrupole_coupling_size_MHz": 0.238, "highest_NQR_line_MHz": 0.185}, "H4": {"Vzz_1e21_V_per_m2": 3.3, "asymmetry": 0.12, "isotope": "2H", "quadrupole_coupling_size_MHz": 0.228, "highest_NQR_line_MHz": 0.178}, "I1": {"Vzz_1e21_V_per_m2": -54.8, "asymmetry": 0.09, "Vzz_axis": "at 57° to its shortest bond (to O)", "isotope": "127I", "quadrupole_coupling_size_MHz": 912, "highest_NQR_line_MHz": 273}, "I2": {"Vzz_1e21_V_per_m2": -56.0, "asymmetry": 0.06, "Vzz_axis": "at 60° to its shortest bond (to O)", "isotope": "127I", "quadrupole_coupling_size_MHz": 932, "highest_NQR_line_MHz": 279}, "I3": {"Vzz_1e21_V_per_m2": -55.2, "asymmetry": 0.05, "Vzz_axis": "at 59° to its shortest bond (to O)", "isotope": "127I", "quadrupole_coupling_size_MHz": 918, "highest_NQR_line_MHz": 275}, "O1": {"Vzz_1e21_V_per_m2": 14.5, "asymmetry": 0.14, "isotope": "17O", "quadrupole_coupling_size_MHz": 8.99, "highest_NQR_line_MHz": 2.69}, "O2": {"Vzz_1e21_V_per_m2": 13.9, "asymmetry": 0.22, "isotope": "17O", "quadrupole_coupling_size_MHz": 8.6, "highest_NQR_line_MHz": 2.56}, "O3": {"Vzz_1e21_V_per_m2": 14.2, "asymmetry": 0.16, "isotope": "17O", "quadrupole_coupling_size_MHz": 8.8, "highest_NQR_line_MHz": 2.62}, "O4": {"Vzz_1e21_V_per_m2": 14.2, "asymmetry": 0.03, "isotope": "17O", "quadrupole_coupling_size_MHz": 8.77, "highest_NQR_line_MHz": 2.63}, "O5": {"Vzz_1e21_V_per_m2": -14.7, "asymmetry": 0.71, "isotope": "17O", "quadrupole_coupling_size_MHz": 9.13, "highest_NQR_line_MHz": 2.53}, "O6": {"Vzz_1e21_V_per_m2": 13.7, "asymmetry": 0.06, "isotope": "17O", "quadrupole_coupling_size_MHz": 8.5, "highest_NQR_line_MHz": 2.55}, "O7": {"Vzz_1e21_V_per_m2": -12.5, "asymmetry": 0.84, "isotope": "17O", "quadrupole_coupling_size_MHz": 7.72, "highest_NQR_line_MHz": 2.1}, "O8": {"Vzz_1e21_V_per_m2": 13.9, "asymmetry": 0.03, "isotope": "17O", "quadrupole_coupling_size_MHz": 8.61, "highest_NQR_line_MHz": 2.58}, "O9": {"Vzz_1e21_V_per_m2": 13.3, "asymmetry": 0.42, "isotope": "17O", "quadrupole_coupling_size_MHz": 8.23, "highest_NQR_line_MHz": 2.39}, "O10": {"Vzz_1e21_V_per_m2": 15.0, "asymmetry": 0.1, "isotope": "17O", "quadrupole_coupling_size_MHz": 9.29, "highest_NQR_line_MHz": 2.78}, "O11": {"Vzz_1e21_V_per_m2": 14.5, "asymmetry": 0.25, "isotope": "17O", "quadrupole_coupling_size_MHz": 9.01, "highest_NQR_line_MHz": 2.67}}}, "structure": {"cell": {"a": 6.974, "b": 7.093, "c": 10.473, "alpha": 94.04, "beta": 104.65, "gamma": 109.47}, "sites": [["Dy", "2i", 0.1129, 0.4136, 0.2889], ["H", "2i", 0.1208, 0.2565, 0.9011], ["H", "2i", 0.18, 0.0234, 0.3133], ["H", "2i", 0.1958, 0.0732, 0.893], ["H", "2i", 0.2906, 0.0902, 0.2031], ["I", "2i", 0.2804, 0.7276, 0.0373], ["I", "2i", 0.2793, 0.3542, 0.6677], ["I", "2i", 0.3117, 0.8506, 0.5708], ["O", "2i", 0.0851, 0.63, 0.128], ["O", "2i", 0.0909, 0.8573, 0.6308], ["O", "2i", 0.1038, 0.8066, 0.9115], ["O", "2i", 0.1492, 0.7387, 0.3979], ["O", "2i", 0.227, 0.136, 0.267], ["O", "2i", 0.2242, 0.5596, 0.7488], ["O", "2i", 0.2419, 0.2203, 0.8945], ["O", "2i", 0.2886, 0.4666, 0.5166], ["O", "2i", 0.3935, 0.1134, 0.5425], ["O", "2i", 0.4394, 0.9716, 0.1402], ["O", "2i", 0.4368, 0.5487, 0.2435]], "relaxed_in": "r²SCAN+rVV10", "starting_structure": "a measured one from the Crystallography Open Database"}, "ground_state": {"method": "r²SCAN+rVV10", "program": "our DFT code", "energy_above_hull_meV_per_atom": 0, "magnetic_order_without_4f_moments": "none"}, "notes_on_the_results": {"notes": ["In 10²¹ V/m², Vzz comes out as +5.57 (asymmetry 0.82) at Dy. That isn't given as a value, since the 4f electrons are frozen as a round shell, which leaves out their own gradient.", "By Löwdin's projections, I1's p orbital along the axis of Vzz holds 1.18 electrons, and the two across it 0.84 each on average; I2's p orbital along the axis of Vzz holds 1.14 electrons, and the two across it 0.83 each on average; I3's p orbital along the axis of Vzz holds 1.15 electrons, and the two across it 0.84 each on average. These counts move charge from anions to cations, so they compare only between sites with like neighbours, and to about 0.03 electron. In our tests such counts followed large changes of a gradient, but not always those of about 10%.", "Where the asymmetry is near 1, Vzz's sign and axis say little.", "The remaining notes are on the crystal's structure and ground state.", "Its volume ends 8% smaller than in the measured structure from which it began. The calculation leaves out thermal and zero-point expansion."]}, "run_times": {"this_property": ["Our DFT code, r²SCAN+rVV10 single point with electric field gradients (38 atoms, 90 k-points): 32 s on 16 vCPUs (AMD EPYC).", "Our DFT code, r²SCAN+rVV10 single point (38 atoms, 90 k-points): 46 s on 16 vCPUs (AMD EPYC).", "Together these used 21 vCPU-minutes."]}}